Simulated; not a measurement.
{"formula": "PdIn3Sn", "space_group": "C2/m", "property": "orbital make-up of the electronic states", "method": {"name": "r²SCAN, with Löwdin's projections of the states", "program": "our DFT code", "known_error": "In our tests on 61 crystals, our DFT code and VASP agreed within 0.05 eV on a centre and 1 point on a share nine times in ten, but another choice of orbitals often changes a share by 10 to 60% of itself, and typically moves a centre by 0.1 eV, or by 0.3 for an early metal's d and 0.7 for a metal's p."}, "notes": ["Our DFT code projects the states on free atoms' orbitals, made orthogonal by Löwdin's method, and our own script averages over energy, so counts and shares are approximate.", "A shell's centre is the mean energy of the middle 80% of its filled states, over all its element's atoms, and its marks are the means around their 10% and 90% points. Its count includes its share of the bonds, so a formally empty shell has one too.", "Energies are from the Fermi level, and states are counted down to −12 eV, or −17 for In 5s, In 5p, Sn 5s and Sn 5p. A shell may have gaps between its marks, so its centre is a mean and needn't be a level. Weight in a distant band can pull a mark far out, and the centre too.", "Densities of states are of both spins, and are converged to about 5%, except beside narrow peaks and in dips. Those at the Fermi level are averaged over about 0.1 eV, so beside a steep edge they take in its tail.", "The rest of the states lies in shells that aren't named, such as most elements' outer s, or in no orbital, as between the atoms. Most metals' empty p shells aren't projected on, so their neighbours' counts and shares take in part of that weight.", "These states are calculated without spin–orbit coupling, which would split In 5p and Sn 5p.", "The remaining notes are on the crystal's structure and ground state.", "r²SCAN puts grey tin, the reference for Sn, about 0.1 eV per atom too far below white tin, the metal (against the real difference in Mehl et al., arXiv:2010.07168). So a metal's formation energy can be about 0.1 eV too high for each Sn atom, as our fit to measured intermetallics also finds, with a wide scatter. That changes its energy above the hull only where elemental Sn is a competing phase."], "values": {"filled_shells": {"Pd 4d": {"electrons_per_atom": 9.3, "centre_eV": -3.59, "lower_mark_eV": -4.9, "upper_mark_eV": -2.2}, "In 5s": {"electrons_per_atom": 1.2, "centre_eV": -4.98, "lower_mark_eV": -8.5, "upper_mark_eV": -1.2}, "In 5p": {"electrons_per_atom": 1.8, "centre_eV": -3.41, "lower_mark_eV": -8.0, "upper_mark_eV": -0.5}, "Sn 5s": {"electrons_per_atom": 1.5, "centre_eV": -6.71, "lower_mark_eV": -9.5, "upper_mark_eV": -1.8}, "Sn 5p": {"electrons_per_atom": 2.4, "centre_eV": -2.93, "lower_mark_eV": -6.9, "upper_mark_eV": -0.5}}, "states_at_the_fermi_level_per_eV_per_atom": 0.4, "mean_states_per_eV_per_atom_in_ranges_from_the_fermi_level": {"−1.5 to 0 eV": 0.47, "−0.3 to 0 eV": 0.41, "0 to 0.3 eV": 0.41, "0 to 1.5 eV": 0.36}, "shares_at_the_fermi_level_percent": {"In 5p": 50, "Sn 5p": 21, "In 5s": 14, "Pd 4d": 6, "Sn 5s": 4, "the rest": 4}, "states_at_the_fermi_level_per_eV_per_atom_of_its_element": {"Pd 4d": 0.13, "In 5s": 0.096, "In 5p": 0.33, "Sn 5s": 0.078, "Sn 5p": 0.42}}, "structure": {"cell": {"a": 11.084, "b": 8.707, "c": 6.611, "beta": 130.28}, "sites": [["Pd", "4i", 0.2423, 0, 0.1182], ["In", "4i", 0.4506, 0, 0.6727], ["In", "8j", 0.2224, 0.3024, 0.1945], ["Sn", "4i", 0.0721, 0, 0.3046]], "relaxed_in": "r²SCAN", "starting_structure": "a calculated one from the Alexandria database"}, "ground_state": {"method": "r²SCAN", "program": "our DFT code", "energy_above_hull_meV_per_atom": 113, "magnetic_order": "none"}, "notes_on_the_results": {"notes": ["Within 1.5 eV of the Fermi level the density of states, per eV and atom and averaged over about 0.1 eV, is highest (0.52) at −0.80 eV. Within 1.5 eV of the Fermi level it is lowest (0.24) at +1.05 eV."]}, "run_times": {"this_property": ["Our DFT code, r²SCAN single point with density of states (10 atoms, 252 k-points, 1,452-point k-mesh for the density of states): 71 s on 16 vCPUs (Intel Xeon)."]}}